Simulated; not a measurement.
{"formula": "SrSc2F8", "space_group": "C2/m", "property": "point defect", "of": {"defect": "interstitial H"}, "method": {"name": "HSE06 supercell at one k-point, with the atoms held where r²SCAN left them after a search in PBEsol, and corrected for its size", "program": "VASP 6.6.1, with our DFT code for the band gap and the permittivities, and pydefect 0.10.1 for the correction", "known_error": "Hydrogen's levels were 0.09 eV from measured ones on average in eight semiconductors, though in wide gaps it came out deep where a shallow state is also seen."}, "notes": ["Charges from +1 to −1 were calculated, in a supercell of 66 atoms whose images lie 9.5 Å apart. There, at one mean-value k-point, away from Γ, VASP relaxed eleven defect structures with PBEsol, and then, with r²SCAN, the best at each charge that the defect held. A relaxation stops, often at its first step in the second functional, once it is predicted to gain under 4 meV more in the first or 8 meV in the second, and that gain is counted. One that runs out of steps may have up to 50 meV left. The size correction (after Kumagai and Oba) uses a static permittivity of 10.9 to 13.7 by axis.", "Only its likeliest places were calculated, so a lower one may have been missed. Only the nearest neighbours are listed, so longer bonds may be left out.", "The remaining notes are on the crystal's structure and ground state.", "The gap of a halide in r²SCAN is typically 25 to 35% too narrow, by our tests."], "caution": "Some of these results are doubtful; see the notes after them.", "structure": {"cell": {"a": 6.547, "b": 9.784, "c": 4.026, "beta": 100.07}, "sites": [["Sr", "2a", 0, 0, 0], ["Sc", "4h", 0, 0.3237, 0.5], ["F", "4g", 0, 0.2593, 0], ["F", "4i", 0.3928, 0, 0.2216], ["F", "8j", 0.1894, 0.1388, 0.5674]], "relaxed_in": "r²SCAN", "starting_structure": "a calculated one from the Alexandria database"}, "values": {"host_band_gap_eV": 8.1, "stable_charges": null, "transition_levels": [{"charges": "+1/-1", "above_valence_band_eV": null, "below_conduction_band_eV": null}]}, "ground_state": {"method": "r²SCAN", "program": "our DFT code", "energy_above_hull_meV_per_atom": 13, "magnetic_order": "none"}, "notes_on_the_results": {"notes": ["VASP then ran HSE06 on four of the defect's structures and on the perfect cell, with the atoms held. Those are the states that were stable in r²SCAN or might become so, and the hybrid hasn't tested any other charge. The valence-band top is the perfect cell's highest level, moved by r²SCAN's step from its k-point to the true top, and the gap of 8.1 eV is HSE06's by our DFT code.", "As the Fermi level rises through the gap, the defect's charge seems to go from +1 to −1. (+1/−1) isn't settled: at a charge of 0, the study in r²SCAN, with self-interaction taken out, traps its electron, and the hybrid binds it less than that study does, and by under 0.6 eV if at all, on a structure from that study. Whatever that state's energy, the charges +1 and −1 cross 6.55 eV above the valence-band top and 1.56 eV below the conduction-band bottom, so the donor level is at least that deep. The charge of −1 may not be stable at all, since the state at a charge of 0 may lie lower.", "Counting from the valence-band top, the study from r²SCAN's energies, in the same gap, has (+1/−1) at 6.37 eV.", "At a charge of +1, it has 2 F at 1.12 Å. At a charge of −1, it has 1 Sc at 1.73 Å.", "These further numbers aren't settled. A state at a charge of 0 isn't counted, since a carrier is bound less than in r²SCAN with its self-interaction taken out. If it is counted, then by HSE06's own states, at +1, 0 and −1, the metastable (+1/0) lies 0.37 eV below the conduction-band bottom.", "HSE06 often makes so wide a gap too narrow, by a few tenths of an eV or, in the widest, by over 2 eV, so levels may lie further from one edge or both than is given, and one just inside the true gap may be missed."]}, "run_times": {"this_property": ["Our DFT code, r²SCAN single point (11 atoms, 80 k-points): 13 s on 4 vCPUs (Intel Xeon).", "Our DFT code, HSE06 single point with band energies (11 atoms, 45 k-points, bands at 3 k-points): 24 s on 16 vCPUs (AMD EPYC).", "Our DFT code, r²SCAN single point with band energies (11 atoms, 175 k-points, bands at 4 k-points): 20 s on 4 vCPUs (Intel Xeon).", "Our DFT code, r²SCAN DFPT Γ-point phonons, permittivity and Born charges with their ground state (11 atoms, 80 k-points, further k-points of its own for the field's response): 18 s on 16 vCPUs (AMD EPYC).", "pydefect, finite-size charge corrections, 18 runs: 2 to 3 s each on 4 vCPUs, summing to 41 s.", "Its runs, timed or not, include those on the perfect crystal, and the semilocal search for the defect's structures."]}}